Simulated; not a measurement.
{"formula": "Y8Te4Se3S", "space_group": "R-3m", "property": "band gap", "method": {"name": "HSE06, without phonons or spin–orbit coupling, but for the values that name the coupling", "program": "dft", "known_error": "In our tests HSE06 closed several narrow gaps, of up to 0.3 eV, and an optical one of 0.75 eV. A zero can also be false where the real crystal has a lower symmetry."}, "notes": ["The calculation keeps the crystal's symmetry, so it could miss a gap that needs orbitals or charges to order, or atoms to pair."], "structure": {"cell": {"a": 8.31, "c": 20.818}, "sites": [["Y", "6c", 0, 0, 0.2384], ["Y", "18h", 0.1593, 0.8407, 0.5698], ["Te", "3a", 0, 0, 0], ["Te", "9e", 0.5, 0, 0], ["Se", "9d", 0.5, 0, 0.5], ["S", "3b", 0, 0, 0.5]], "relaxed_in": "r²SCAN+rVV10", "starting_structure": "a calculated one from the Alexandria database"}, "values": {"band_gap_eV": 0.0, "band_gap_with_spin_orbit_eV": 0.0}, "ground_state": {"method": "r²SCAN+rVV10", "program": "dft", "energy_above_hull_meV_per_atom": 39, "band_gap_eV": 0.0, "band_gap_with_spin_orbit_eV": 0.0, "magnetic_order": "none"}, "notes_on_the_results": {"notes": ["When HSE06 is made self-consistent with spin–orbit coupling, there is still no gap."]}, "run_times": {"this_property": ["HSE06 single point with band energies (16 atoms, 50 k-points, bands at 5 k-points): 54 s on 16 vCPUs (AMD EPYC).", "r²SCAN+SOC single point with band energies (16 atoms, 4×4×4 k-mesh, with a search for the band edges over many further k-points): 19 s on 16 vCPUs (Intel Xeon).", "HSE06+SOC single point with band energies (16 atoms, 50 k-points, bands at 2 k-points): 23 min on 16 vCPUs (Intel Xeon).", "r²SCAN single point (16 atoms, 3×3×3 k-mesh): 9 s on 4 vCPUs (Intel Xeon).", "r²SCAN single point (16 atoms, 6×6×6 k-mesh): 9 s on 16 vCPUs (AMD EPYC).", "r²SCAN single point with band energies (16 atoms, 5×5×5 k-mesh, bands at 65 k-points): 11 s on 16 vCPUs (AMD EPYC).", "Together these used 6.5 vCPU-hours."]}}